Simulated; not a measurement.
{"material": "amorphous SiO₂/largely crystalline HfO₂ with an oxide layer of 50% Ga and 50% Ti", "family": "dipole layers between amorphous silica and largely crystalline hafnia", "design": {"dopant": "Ga", "codopant": "Ti", "share": 50}, "added_cations_1e14_per_cm2": {"Ga": 3.63, "Ti": 3.63}, "method": "Learned potentials made this structure. NEP89 quenched the two films, and PET-MAD relaxed them, and then, with every mass set to 25 u, melted the middle of the stack at 5000 K, held it at 3200 K for 4.5 ps, cooled it to 1400 K in 9 ps and then to 100 K, and relaxed it. r²SCAN at 500 eV (PAW, Γ point, dipole correction) then relaxed it for up to 12 steps, towards 0.12 eV/Å. Atoms tagged 0 stayed where the potentials put them, and those tagged 2 moved as one body. The undoped stacks' and crystalline oxides' values were calculated beforehand in the DFT code, with the same PAW files. A threshold shift is the vacuum step of a blank, which is the same stack with a layer of HfO₂, less this stack's.", "check_against_measurements": "This method missed its check: for six elements, differences between mean shifts were 0.32 V off, where 0.25 was allowed and predicting no change gives 0.44. That supports a large change's direction, and not its size. The other quantities are unchecked. No measured shift was compared for Ga. Measured with Ti alone, in other stacks: about +0.25 V for 1 nm of its oxide (Maeng et al., Applied Physics Letters 96, 082905, 2010).", "limits": "There is no silicon channel, gate metal or fixed charge, and the layer was put at the interface by hand. The potentials have no explicit long-range electrostatics. PET-MAD's energies favour large dipoles more than r²SCAN's do, so it probably exaggerates differences between layers. The slab's free faces can set its gap. The melt's height is fixed by an assumed volume for each oxide, which the added thickness mostly repeats.", "note": "This is one small glass. Its step scatters from glass to glass by 0.6 to 1.2 V, depending on the layer, so only the mean of many is a prediction. A state's shares are as the DFT code divides it among the atoms, and another division would give other shares.", "zero_of_the_shifts": "The blank only adds HfO₂ to HfO₂, which should shift nothing, yet its vacuum step lies 0.26 ± 0.05 V from that of the stack with no layer, for an unknown cause. So the zero of these shifts is unsure by about that much, and those from the blank were mostly more negative than the measured ones.", "threshold_shift_of_all_cells_V": {"mean": 0.102, "standard_error": 0.063, "cells": 127, "mean_from_the_stack_with_no_layer": 0.364}, "r2SCAN": {"vacuum_step_hafnia_less_silica_eV": -1.665, "slab_gap_eV": 3.595, "highest_filled_state_shares": {"O": 0.95, "Si": 0.0, "Hf": 0.03, "Ti": 0.01, "Ga": 0.01}, "lowest_empty_state_shares": {"O": 0.19, "Si": 0.0, "Hf": 0.03, "Ti": 0.75, "Ga": 0.04}, "threshold_shift_V": -0.197, "largest_force_left_eV_per_angstrom": 0.062, "dopants": {"Ga": {"effective_coordination_number": 4.5, "oxygen_bond_angstrom": 1.911, "share_of_its_oxygens_on_Si": 0.06, "share_of_its_oxygens_on_Hf": 0.83}, "Ti": {"effective_coordination_number": 4.26, "oxygen_bond_angstrom": 1.872, "share_of_its_oxygens_on_Si": 0.26, "share_of_its_oxygens_on_Hf": 0.63}}, "Si_O_Si_bridges": 44, "oxygens_on_one_Si": 8, "O_O_bonds": 0}, "structure_from_the_learned_potentials": {"cell_angstrom": [10.5, 10.5, 28.0], "elements": "O O O O Si O Si O O O O O Si O O Si Si Si O Si Si O O O Si O Si O O Si O O O Si O O O O O Si Si O O Si O O O O O Si Si O O O O O O Si Si O Si O O O Si Si O O Si O O Si O Hf Hf O O O O O O O O O O O O Hf O O Hf Hf O O O Hf Hf O O Hf O Hf Hf O Hf Hf Hf Hf O O Hf O Hf O O O O O O O O O O Hf O O O O Hf Hf Hf Hf O O O O Hf O Hf O O Hf O O O Ti O O Ga Ga Ti O O O Ga O Ti Ti O O O O O O O Ga", "tags": "0100111100100001010001101111000100100000111011001000101111110001101011012121122222111221122212221112111211211122221211112111212221121222222121111111111111111111111111", "positions_angstrom": [[7.958, 3.794, 7.374], [6.169, 8.55, 9.751], [5.118, 6.359, 5.074], [9.864, 5.05, 5.823], [2.894, 9.715, 9.249], [0.854, 2.906, 9.571], [3.281, 5.21, 11.88], [6.875, 10.159, 11.689], [9.252, 0.925, 7.525], [0.346, 1.408, 5.392], [4.302, 4.085, 11.291], [6.62, 9.999, 7.388], [1.799, 3.466, 8.336], [5.679, 4.941, 7.163], [5.818, 0.955, 5.215], [1.454, 8.638, 13.896], [1.825, 1.175, 6.07], [7.038, 8.499, 11.108], [1.164, 7.209, 6.281], [4.845, 2.131, 5.766], [5.746, 4.946, 5.53], [6.069, 3.76, 9.403], [3.352, 3.468, 8.99], [1.703, 10.051, 6.075], [1.001, 1.389, 10.187], [5.455, 7.035, 14.88], [5.716, 6.545, 13.295], [7.405, 2.36, 11.77], [5.318, 7.782, 7.403], [0.31, 5.913, 6.855], [3.46, 8.271, 5.729], [0.053, 8.387, 14.658], [8.858, 8.914, 8.554], [5.643, 9.071, 8.337], [2.681, 7.988, 14.738], [2.117, 8.838, 8.154], [7.311, 4.863, 5.065], [4.976, 3.59, 5.014], [1.847, 2.175, 7.358], [2.095, 8.552, 6.556], [9.496, 7.594, 9.257], [0.45, 2.341, 13.805], [7.626, 0.752, 9.545], [9.296, 1.217, 5.896], [7.257, 5.4, 17.076], [2.539, 6.178, 10.783], [4.357, 10.012, 8.655], [9.771, 6.56, 7.88], [6.339, 7.718, 12.332], [6.4, 3.652, 7.847], [5.002, 7.804, 5.803], [8.697, 2.614, 5.32], [8.408, 7.662, 10.601], [8.28, 0.032, 5.346], [10.179, 0.454, 9.923], [5.558, 1.741, 13.43], [2.797, 8.799, 10.574], [8.961, 0.087, 8.873], [6.76, 1.188, 10.867], [1.332, 7.898, 12.465], [6.719, 10.214, 5.75], [3.318, 1.574, 5.492], [5.481, 2.404, 7.276], [1.503, 1.428, 11.722], [1.655, 1.331, 13.326], [8.514, 4.124, 5.877], [2.231, 0.646, 9.452], [6.064, 8.851, 5.126], [4.647, 3.177, 9.998], [1.629, 10.262, 13.732], [1.253, 4.799, 7.587], [1.759, 7.595, 10.951], [6.083, 2.129, 21.163], [8.512, 9.025, 18.846], [7.548, 2.126, 22.555], [9.674, 2.195, 17.418], [8.285, 7.2, 15.668], [0.83, 5.629, 21.166], [0.83, 9.134, 21.162], [0.833, 2.132, 21.172], [8.806, 9.142, 20.965], [3.594, 7.383, 22.922], [7.325, 0.245, 19.066], [1.722, 1.616, 18.148], [4.722, 7.318, 19.41], [6.4, 3.874, 22.985], [3.557, 9.143, 20.966], [9.62, 2.267, 15.328], [4.731, 5.872, 17.147], [3.592, 3.881, 22.932], [4.97, 7.377, 21.456], [7.552, 5.626, 22.554], [7.374, 3.898, 19.048], [1.155, 7.382, 22.975], [8.808, 2.13, 20.973], [4.964, 0.379, 21.455], [5.958, 3.895, 17.407], [5.515, 0.39, 15.459], [2.269, 6.667, 17.121], [10.214, 0.382, 21.457], [4.476, 0.394, 19.125], [6.471, 7.321, 16.764], [3.58, 8.933, 18.88], [6.405, 7.377, 22.981], [3.389, 5.813, 18.801], [7.004, 3.327, 13.565], [7.553, 9.131, 22.552], [5.928, 0.232, 17.477], [0.239, 5.564, 14.441], [9.886, 0.293, 19.275], [2.302, 5.629, 22.552], [6.08, 9.128, 21.166], [2.301, 2.13, 22.56], [8.84, 3.881, 22.929], [2.216, 4.119, 18.588], [1.148, 0.379, 22.984], [1.91, 9.404, 17.833], [4.717, 3.963, 19.154], [2.198, 7.39, 19.425], [9.934, 3.867, 19.352], [8.839, 0.378, 22.93], [9.939, 7.319, 19.34], [5.676, 3.507, 15.263], [8.58, 5.574, 18.812], [6.397, 0.379, 22.981], [0.814, 3.418, 16.008], [3.59, 0.382, 22.928], [1.152, 3.883, 22.986], [10.217, 7.382, 21.453], [8.35, 2.106, 18.917], [0.429, 0.275, 17.56], [10.216, 3.879, 21.461], [7.42, 7.335, 18.687], [8.807, 5.632, 20.969], [8.844, 7.383, 22.922], [3.56, 5.627, 20.969], [2.301, 9.134, 22.55], [3.557, 2.134, 20.974], [4.964, 3.876, 21.46], [7.888, 9.432, 14.186], [6.081, 5.625, 21.17], [3.37, 2.338, 18.802], [4.945, 8.852, 17.355], [7.977, 1.654, 14.37], [9.97, 5.445, 17.304], [4.578, 2.007, 15.011], [9.999, 0.285, 15.746], [6.649, 5.249, 13.177], [6.758, 0.315, 13.939], [0.901, 7.67, 18.079], [1.423, 4.28, 14.372], [2.928, 1.989, 14.143], [2.118, 4.441, 12.665], [0.431, 7.587, 10.002], [0.539, 3.835, 17.796], [4.375, 2.19, 17.056], [3.464, 6.593, 15.656], [9.048, 8.986, 15.442], [4.204, 6.207, 12.784], [7.437, 9.312, 16.944], [8.54, 4.008, 14.899], [2.986, 5.019, 15.094], [6.933, 2.081, 17.381], [9.964, 8.817, 17.381], [5.206, 1.665, 10.447], [9.251, 5.614, 15.54]]}, "structure_after_r2SCAN": {"cell_angstrom": [10.5, 10.5, 28.0], "elements": "O O O O Si O Si O O O O O Si O O Si Si Si O Si Si O O O Si O Si O O Si O O O Si O O O O O Si Si O O Si O O O O O Si Si O O O O O O Si Si O Si O O O Si Si O O Si O O Si O Hf Hf O O O O O O O O O O O O Hf O O Hf Hf O O O Hf Hf O O Hf O Hf Hf O Hf Hf Hf Hf O O Hf O Hf O O O O O O O O O O Hf O O O O Hf Hf Hf Hf O O O O Hf O Hf O O Hf O O O Ti O O Ga Ga Ti O O O Ga O Ti Ti O O O O O O O Ga", "tags": "0100111100100001010001101111000100100000111011001000101111110001101011012121122222111221122212221112111211211122221211112111212221121222222121111111111111111111111111", "positions_angstrom": [[7.958, 3.794, 7.374], [6.148, 8.48, 9.722], [5.118, 6.359, 5.074], [9.864, 5.05, 5.823], [2.902, 9.681, 9.256], [0.874, 2.876, 9.577], [3.145, 5.037, 11.774], [6.776, 10.021, 11.668], [9.252, 0.925, 7.525], [0.346, 1.408, 5.392], [4.219, 3.919, 11.27], [6.62, 9.999, 7.388], [1.799, 3.466, 8.336], [5.679, 4.941, 7.163], [5.818, 0.955, 5.215], [1.335, 8.341, 13.822], [1.825, 1.175, 6.07], [6.982, 8.347, 11.085], [1.164, 7.209, 6.281], [4.845, 2.131, 5.766], [5.746, 4.946, 5.53], [6.052, 3.729, 9.404], [3.36, 3.461, 8.933], [1.703, 10.051, 6.075], [1.0, 1.337, 10.139], [5.308, 6.754, 14.771], [5.579, 6.316, 13.186], [7.326, 2.23, 11.708], [5.318, 7.782, 7.403], [0.31, 5.913, 6.855], [3.46, 8.271, 5.729], [-0.097, 8.037, 14.497], [8.858, 8.914, 8.554], [5.643, 9.071, 8.337], [2.534, 7.714, 14.711], [2.117, 8.838, 8.154], [7.311, 4.863, 5.065], [4.976, 3.59, 5.014], [1.847, 2.175, 7.358], [2.095, 8.552, 6.556], [9.479, 7.574, 9.237], [0.266, 1.986, 13.652], [7.592, 0.644, 9.539], [9.296, 1.217, 5.896], [7.079, 4.979, 16.936], [2.498, 6.033, 10.629], [4.357, 10.012, 8.655], [9.771, 6.56, 7.88], [6.23, 7.495, 12.232], [6.4, 3.652, 7.847], [5.002, 7.804, 5.803], [8.697, 2.614, 5.32], [8.379, 7.58, 10.564], [8.28, 0.032, 5.346], [10.159, 0.436, 9.902], [5.394, 1.454, 13.278], [2.798, 8.716, 10.554], [8.95, 0.066, 8.856], [6.68, 1.068, 10.816], [1.337, 7.625, 12.385], [6.719, 10.214, 5.75], [3.318, 1.574, 5.492], [5.481, 2.404, 7.276], [1.529, 1.235, 11.654], [1.53, 1.032, 13.24], [8.514, 4.124, 5.877], [2.225, 0.611, 9.389], [6.064, 8.851, 5.126], [4.627, 3.098, 9.943], [1.485, 9.967, 13.645], [1.253, 4.799, 7.587], [1.768, 7.475, 10.856], [5.842, 1.66, 20.995], [8.301, 8.6, 18.68], [7.306, 1.658, 22.387], [9.506, 1.783, 17.256], [8.113, 6.802, 15.536], [0.589, 5.16, 20.998], [0.589, 8.665, 20.994], [0.592, 1.663, 21.004], [8.564, 8.673, 20.797], [3.353, 6.914, 22.754], [7.104, -0.187, 18.898], [1.543, 1.176, 17.931], [4.504, 6.861, 19.236], [6.159, 3.406, 22.817], [3.316, 8.674, 20.798], [9.445, 1.876, 15.174], [4.545, 5.439, 16.984], [3.351, 3.412, 22.764], [4.729, 6.908, 21.288], [7.311, 5.157, 22.386], [7.172, 3.455, 18.898], [0.914, 6.913, 22.807], [8.567, 1.661, 20.805], [4.723, -0.09, 21.287], [5.776, 3.475, 17.283], [5.379, 0.001, 15.26], [2.092, 6.253, 16.974], [9.973, -0.087, 21.289], [4.259, -0.061, 18.968], [6.292, 6.909, 16.633], [3.376, 8.482, 18.713], [6.164, 6.908, 22.813], [3.176, 5.361, 18.634], [6.836, 3.073, 13.498], [7.311, 8.662, 22.384], [5.728, -0.187, 17.299], [0.075, 5.231, 14.3], [9.676, -0.145, 19.102], [2.061, 5.16, 22.384], [5.838, 8.66, 20.998], [2.06, 1.662, 22.392], [8.599, 3.412, 22.761], [2.014, 3.661, 18.433], [0.907, -0.09, 22.816], [1.696, 8.961, 17.71], [4.502, 3.505, 18.997], [1.979, 6.919, 19.28], [9.725, 3.416, 19.186], [8.598, -0.09, 22.762], [9.723, 6.876, 19.184], [5.49, 3.157, 15.163], [8.378, 5.139, 18.655], [6.156, -0.09, 22.813], [0.632, 3.064, 15.834], [3.349, -0.087, 22.76], [0.91, 3.414, 22.818], [9.976, 6.913, 21.285], [8.154, 1.667, 18.741], [0.235, -0.163, 17.398], [9.975, 3.41, 21.293], [7.223, 6.908, 18.548], [8.566, 5.163, 20.801], [8.603, 6.914, 22.754], [3.318, 5.158, 20.801], [2.06, 8.665, 22.382], [3.316, 1.665, 20.806], [4.723, 3.407, 21.292], [7.732, 9.073, 14.035], [5.84, 5.156, 21.002], [3.179, 1.875, 18.634], [4.754, 8.432, 17.197], [7.792, 1.32, 14.227], [9.803, 5.05, 17.174], [4.444, 1.637, 14.86], [9.785, -0.113, 15.603], [6.487, 5.001, 13.099], [6.621, -0.023, 13.746], [0.689, 7.215, 17.937], [1.255, 3.954, 14.204], [2.756, 1.718, 14.082], [1.952, 4.249, 12.496], [0.42, 7.582, 9.954], [0.346, 3.398, 17.634], [4.229, 1.713, 16.914], [3.304, 6.24, 15.528], [8.871, 8.591, 15.283], [4.047, 6.032, 12.704], [7.25, 8.896, 16.786], [8.393, 3.65, 14.782], [2.816, 4.684, 14.926], [6.771, 1.656, 17.201], [9.769, 8.379, 17.222], [5.162, 1.57, 10.348], [9.105, 5.248, 15.412]]}, "run_times": ["melt and quench of 2 cells with the learned potential PET-MAD, 64 runs (166 atoms): 3,446 to 5,649 s each on 4 vCPUs (AMD EPYC).", "r²SCAN relaxation, 128 runs (166 atoms): 92 to 744 s each on 16 vCPUs (AMD EPYC, Intel Xeon).", "HSE06 single point, 4 runs (166 atoms): 446 to 1,304 s each on 16 vCPUs (AMD EPYC, Intel Xeon)."]}